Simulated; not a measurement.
{"formula": "Co2PaO4", "space_group": "Imma", "property": "effective masses", "method": {"name": "r²SCAN+U without spin–orbit coupling or phonons, as the bare bands' conductivity masses, averaged over each edge's carriers at 300 K", "program": "The DFT code and BoltzTraP2 26.3.1"}, "notes": ["A carrier's mass is the harmonic mean over directions.", "The distance to the next band is the least at one k-point, among the states within 0.1 eV of the edge.", "A density-of-states mass is that of one band with both spins which would hold as many carriers.", "The moments are held in their order, which a real crystal may have lost at 300 K. Another order, even of nearly the same energy, can halve or double a heavy mass.", "These masses can depend strongly on the U, and with the same U two codes differed by a quarter in one of our tests. Real carriers in such a crystal may hop as small polarons, which are left out.", "In reality an actinide's 5f bands are much changed by spin–orbit coupling and by correlation, which are left out, so the figures for any edge that is made of them are only a rough guide.", "Coordinates of k are in the reciprocal axes of the conventional cell.", "The remaining notes are on the crystal's structure and ground state.", "Few compounds of Pa have been made, so a missing competing phase is likelier than usual.", "In our tests on oxides, the gap in r²SCAN with a U missed measured ones by 0.5 eV on average, and was about as often too wide as too narrow.", "r²SCAN+U can choose the wrong magnetic order, or give one to a crystal that really has none.", "With a U, an order of the d orbitals can distort a crystal far more than it really does."], "caution": "Some of these results are doubtful; see the notes after them.", "structure": {"cell": {"a": 6.885, "b": 6.885, "c": 6.707}, "sites": [["Co", "4a", 0, 0, 0], ["Co", "4c", 0.25, 0.25, 0.25], ["Pa", "4e", 0, 0.25, 0.6377], ["O", "8h", 0, 0.0652, 0.3115], ["O", "8i", 0.1931, 0.25, 0.9445]], "relaxed_in": "r²SCAN+U (U = 2.3 eV on Co)", "starting_structure": "a calculated one from the Alexandria database"}, "values": {"electron_mass_mₑ": 4.1, "electron_masses_by_direction_mₑ": {"along a": 3.5, "along c": 3.7, "along b": 5.5}, "electron_density_of_states_mass_mₑ": 3.6, "effective_density_of_conduction_states_at_300_K_per_cm3": 1.7e+20, "conduction_bottom_at": "Γ", "distance_to_the_next_conduction_band_of_its_spin_eV": 0.09, "distance_to_the_conduction_bottom_of_the_other_spin_eV": 0.0, "hole_mass_mₑ": 4.8, "hole_masses_by_direction_mₑ": {"along b": 3.1, "along a": 5.7, "along c": 7.7}, "hole_density_of_states_mass_mₑ": 4.8, "effective_density_of_valence_states_at_300_K_per_cm3": 2.6e+20, "valence_top_at": "zone-boundary point k = (0.5, 0, 0.5)", "distance_to_the_next_valence_band_of_its_spin_eV": 0.03, "distance_to_the_valence_top_of_the_other_spin_eV": 0.9}, "ground_state": {"method": "r²SCAN+U", "program": "dft", "energy_above_hull_meV_per_atom": 131, "magnetic_order": "ferromagnetic"}, "notes_on_the_results": {"notes": ["HSE06 puts the conduction bottom at zone-boundary point k = (0, 1, 0), so the electrons' masses may differ from these.", "HSE06 puts the valence top at zone-boundary point k = (0, 1, 0), so the holes' masses may differ from these.", "The gap of these bands, 0.87 eV, is well under HSE06's, 1.47, but HSE06 can overstate the gaps of such compounds, so either may be the nearer.", "The remaining notes are on the crystal's structure and ground state.", "The crystal's relaxation began in space group I4_1/amd with 14 atoms in the primitive cell, and didn't keep that symmetry.", "The lowest calculated mixture of competing phases rests on the fitted energy of Co, with which that metal's compounds are usually off by 0.1 eV for each of its atoms, and seldom by over 0.3. Alloys and other metal-rich compounds of Co are left out in r²SCAN+U, and one of them might lower the mixture."], "on_the_method": {"known_error": "We have no test on magnets or on bands as narrow as its electrons' and holes', whose masses depend strongly on the functional and the U, and whose real carriers often hop as small polarons."}}, "run_times": {"this_property": ["r²SCAN+U single point with band energies, 5 runs (14 atoms, 256 k-points, spin-polarised): from 14 s (bands at 64 k-points) to 34 s (bands at 287 k-points) on 16 vCPUs (AMD EPYC), summing to 1.9 min.", "BoltzTraP2, band interpolation and Boltzmann transport (14 atoms, 16 bands, 377 irreducible k-points): 9 s on 4 vCPUs (AMD EPYC).", "Together these used 32 vCPU-minutes."]}}